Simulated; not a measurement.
{"formula": "Ba4AgI5", "space_group": "Immm", "property": "magnetic ground state among collinear orders", "method": {"name": "r²SCAN+rVV10", "program": "dft", "known_error": "On oxides and halides that come out as metals without a U in our tests, it told rightly whether a magnet has a net moment or is an antiferromagnet in 25 of 44, and gave moments to 32 of 38 that have no magnetic order. Its competing phases and elements may have used any of our builds. Put on one zero, their energies agreed within 0.13 meV per atom in nine of ten, but about one magnetic run in fifty ended in another state."}, "notes": ["The moments are spins alone, and a site's is that within a sphere whose radius is about 0.4 of its atom's shortest bond.", "A label such as Ba2 counts that element's sites, in the structure's order.", "The values leave out spin–orbit coupling.", "Without a U, r²SCAN+rVV10 can turn an insulating oxide or halide with moments into a metal.", "r²SCAN+rVV10 can give a metal moments that are too large, or that the real one lacks, and can choose the wrong order."], "caution": "Some of these results are doubtful; see the notes after them.", "values": {"magnetic_order": "antiferromagnetic", "kind_of_order_is_decided_in_this_method": true, "net_moment_μB_per_formula_unit": 0.0, "site_moments_μB": {"Ag": [0.14, -0.14], "Ba2": [0.06, -0.06], "Ba1": [0.11, -0.11], "I1": [0.01, -0.01], "I2": [0.01, -0.01]}, "list_of_orders": [{"order": "the ground state's order (spins opposed in none of the Ag–Ag pairs at 5.04 Å, none at 9.13 Å and all at 11.37 Å)", "energy_meV_per_magnetic_atom": -9.0}, {"order": "parallel spins", "energy_meV_per_magnetic_atom": 0}, {"order": "spins opposed in none of the Ag–Ag pairs at 5.04 Å, all at 9.13 Å and half at 11.37 Å", "energy_meV_per_magnetic_atom": 22}, {"order": "spins opposed in all of the Ag–Ag pairs at 5.04 Å, none at 9.13 Å and half at 11.37 Å", "energy_meV_per_magnetic_atom": 71}]}, "structure": {"cell": {"a": 5.041, "b": 9.127, "c": 20.203}, "sites": [["Ag", "2a", 0, 0, 0], ["Ba", "4h", 0, 0.2647, 0.5], ["Ba", "4i", 0, 0, 0.1834], ["I", "2d", 0.5, 0, 0.5], ["I", "8l", 0, 0.2329, 0.3299]], "relaxed_in": "r²SCAN+rVV10", "starting_structure": "a calculated one from the Alexandria database"}, "ground_state": {"method": "r²SCAN+rVV10", "program": "dft", "energy_above_hull_meV_per_atom": 77}, "notes_on_the_results": {"notes": ["By their coarse meshes of k-points, the list's energies can be several meV off.", "The crystal's relaxation began in space group C2/m with 10 atoms in the primitive cell, and ended within 0.03 Å of the higher symmetry of space group Immm.", "Spins are parallel out to 10.43 Å, and opposed in all of the Ag–Ag pairs at 11.37 Å and in all at 13.42 Å. Each spin is spread over several atoms or lies between them. The spin density's absolute value adds up to 1.84 μB per formula unit, and the moments within atomic spheres, without their signs, to 0.55. The state that counts as parallel spins has a net moment of 1.83 μB per formula unit.", "This is the lowest state found from 16 collinear starts. The list's distances and energies, per Ag, are from rougher runs with fewer k-points, on the structure relaxed from parallel spins. With the full k-points, and relaxed only where that promised a gain, this state lies 9.7 meV per Ag below parallel spins. Relaxing this order promised next to no gain, so its structure is the one to which the parallel start relaxed. Most of the moment lies outside the spheres of the atoms that count as magnetic, so these energies aren't couplings between those atoms' spins. The list leaves out the starts that lost their opposed spins, or that were compared only on other k-points, and some higher states. On the structure relaxed from parallel spins, this order lies 9.7 meV per Ag below them with the full k-points, and 9.8 below them with a finer mesh."]}}